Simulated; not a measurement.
{"formula": "C3H12GaP", "space_group": "P2_1/m", "property": "Bader charges", "method": {"name": "r²SCAN+rVV10, with Bader's analysis of the density", "program": "our DFT code", "known_error": "In our tests on over 100 crystals, our DFT code's and VASP's mean charges of an element differed by 0.01 e in the median, and by about 0.3 e at most, in perchlorates, where our DFT code's match a calculation with all the electrons."}, "notes": ["Sites are numbered by element in the order of the structure's list, and are given only where an element's atoms differ by 0.05 e or more.", "A Bader charge is not an oxidation state: in a salt it's usually smaller, and in an alloy it also counts how the atoms share the space.", "Our own script averages the atoms' charges, and gives any maximum of the density on a bond between two like atoms of a non-metal or metalloid to those atoms.", "The remaining notes are on the crystal's structure and ground state.", "In a crystal of molecules, the gap in r²SCAN+rVV10 was typically 35 to 45% narrower than by G₀W₀ in our tests."], "values": {"mean_charges_e": {"Ga": 1.02, "C": -0.71, "P": 1.79, "H": -0.06}, "charges_of_unlike_sites_e": {"H1": 0.06, "H2": -0.43, "H3": 0.07, "H4": -0.42, "H5": 0.06, "H6": 0.06, "H7": 0.07}, "mean_basin_volumes_Å3": {"Ga": 17.5, "C": 12.7, "P": 12.6, "H": 8.1}}, "structure": {"cell": {"a": 5.785, "b": 9.009, "c": 7.02, "beta": 114.9}, "sites": [["Ga", "2e", 0.1101, 0.25, 0.1253], ["C", "2e", 0.7932, 0.25, 0.5783], ["C", "4f", 0.2699, 0.0911, 0.7371], ["P", "2e", 0.1123, 0.25, 0.7868], ["H", "2e", 0.7974, 0.25, 0.4242], ["H", "2e", 0.8185, 0.25, 0.0769], ["H", "4f", 0.1853, -0.0109, 0.7625], ["H", "4f", 0.2493, 0.103, 0.2327], ["H", "4f", 0.2529, 0.0941, 0.576], ["H", "4f", 0.3083, 0.6516, 0.4075], ["H", "4f", 0.4712, 0.0932, 0.8458]], "relaxed_in": "r²SCAN+rVV10", "starting_structure": "a measured one from the Crystallography Open Database"}, "ground_state": {"method": "r²SCAN+rVV10", "program": "our DFT code", "energy_above_hull_meV_per_atom": 144, "magnetic_order": "none"}, "notes_on_the_results": {"notes": ["The remaining notes are on the crystal's structure and ground state.", "Its volume ends 5% smaller than in the measured structure from which it began. The calculation leaves out thermal and zero-point expansion."]}, "run_times": {"this_property": ["Our DFT code, r²SCAN+rVV10 single point with Bader charges (34 atoms, 108 k-points): 13 s on 16 vCPUs (AMD EPYC)."]}}